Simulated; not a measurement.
{"formula": "K2Cu(SO4)2·6H2O", "space_group": "P2_1/c", "property": "band gap", "method": {"name": "HSE06, without phonons or spin–orbit coupling", "program": "dft", "known_error": "In our tests on nine magnetic oxides of copper, HSE06's gap was always wider than the measured one, by 1.4 eV on average."}, "notes": ["The least direct gap is taken within one spin.", "Excitations within a partly filled d shell can absorb light far below this gap.", "Coordinates of k are in the reciprocal axes of the conventional cell.", "The remaining notes are on the crystal's structure and ground state.", "r²SCAN can choose the wrong magnetic order, or give one to a crystal that really has none."], "caution": "The crystal's structure or ground state is in some doubt; see the notes after the results.", "structure": {"cell": {"a": 6.14, "b": 12.02, "c": 9.034, "beta": 104.18}, "sites": [["K", "4e", 0.3425, 0.1542, 0.6206], ["Cu", "2a", 0, 0, 0], ["H", "4e", -0.0019, 0.1961, 0.8335], ["H", "4e", 0.0763, 0.604, 0.7895], ["H", "4e", 0.0836, 0.1221, 0.2397], ["H", "4e", 0.3148, 0.0868, 0.2037], ["H", "4e", 0.3183, 0.6417, 0.534], ["H", "4e", 0.3283, 0.5585, 0.3997], ["S", "4e", 0.2823, 0.6335, 0.1023], ["O", "4e", 0.0375, 0.1219, 0.8044], ["O", "4e", 0.055, 0.6642, 0.1193], ["O", "4e", 0.1602, 0.112, 0.1571], ["O", "4e", 0.2654, 0.5714, 0.9594], ["O", "4e", 0.2886, 0.564, 0.499], ["O", "4e", 0.3972, 0.5617, 0.2328], ["O", "4e", 0.4196, 0.7355, 0.1039]], "relaxed_in": "r²SCAN", "starting_structure": "a measured one from the Crystallography Open Database"}, "values": {"band_gap_eV": 4.52, "gap_type": "indirect, but nearly direct", "valence_top_at": "zone-boundary point k = (0.5, 0, 0)", "conduction_bottom_at": "Γ", "least_direct_gap_eV": 4.53, "least_direct_gap_at": "Γ", "sizes_of_the_largest_moments_within_atomic_spheres_μB": {"Cu": 0.8}}, "ground_state": {"method": "r²SCAN", "program": "dft", "energy_above_hull_meV_per_atom": 0, "band_gap_eV": 1.45, "magnetic_order": "ferromagnetic", "kind_of_order_is_decided_in_this_method": false}, "notes_on_the_results": {"notes": ["Both edges belong to the minority spin.", "The remaining notes are on the crystal's structure and ground state.", "The magnetic order is undecided, since the lowest states are too close to rank with confidence."]}, "run_times": {"this_property": ["HSE06 single point with band energies (62 atoms, 12 k-points, bands at 6 k-points, spin-polarised): 73 s on 32 vCPUs (AMD EPYC)."]}}